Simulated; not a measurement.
{"material": "Ti₃Au on H-terminated diamond(001)", "family": "contacts to diamond", "design": {"semiconductor": "diamond", "face": "(001)", "contact": "Ti3Au", "termination": "H"}, "name": "Ti₃Au on H-terminated diamond(001)", "semiconductor": "diamond", "semiconductor_face": "(001)", "contact": "Ti3Au", "contact_structure": "relaxed from COD 1510314", "contact_space_group": "Pm-3n", "spin": "none, so any magnetic order is left out", "terminating_element": "H", "segregated_element": null, "method": "Periodic cells of alternating semiconductor and contact, each with two interfaces and its own orientation of the contact, which takes the strain. The learned potential PET-MAD chose each cell's endings and arrangement. Our DFT code then relaxed all but the semiconductor's middle in r²SCAN (PAW, 480 eV). A barrier joins r²SCAN's Fermi level to the bulk's HSE06 band edges through the electrostatic potential in that middle, with spin–orbit coupling in the valence edge. It and the interface energy are means of the cell's two interfaces. The interface energy is against the bulk semiconductor and the strained contact, whose strain energy is the learned potential's, at the chemical potentials given, which are in the middle of any range that is left free, and against the pure element for any added atoms. That with no reservoir has each cell at the potentials that favour it least, of those that the two crystals allow. A relaxation has settled once its forces are under 0.12 eV/Å and the next step promises under 0.03 eV, or once they are under 0.35 eV/Å and two steps have gained under 0.03 eV.", "check_against_measurements": {"summary": "This method failed its comparison with measurements on such contacts. Against published hole barriers of 38 contacts on bare or terminated diamond, it was 0.62 eV off (root mean square), and 0.31 eV too high on average. The difference between two contacts or terminations was 0.66 eV off, which ties with the 0.67 eV of predicting none. Compounds and interface energies are unchecked. That comparison came before terminated faces were made to keep their order, and a rerun of most of those cases was no better. The calculated gap is 5.30 eV, against a measured 5.47 (as quoted by Baumann and Nemanich, Journal of Applied Physics 83, 2072, 1998). So these values are this method's, and aren't known to be a real contact's.", "properties": {}}, "notes": ["with one cell, the barrier is that of the arrangement found, and another search could give a different one", "every interface is clean and at 0 K; the search lets the outer 3 to 4 Å of each crystal mix, which for a reactive metal can take up most or all of the contact, as that may be only 11 Å thick", "the search is short and can miss the lowest arrangement, and the barriers have no image lowering or band bending", "the k-mesh is shifted to leave out the zone's centre, so states at a band's very edge aren't sampled; a negative barrier means that the Fermi level lies in the band, and its size is rough", "VASP supplied the band edges' small steps from the k-mesh to the true extrema, and the spin–orbit shift", "each face has one terminating atom for each of its outer atoms, and the search favoured arrangements that keep that layer on it under the contact"], "electron_barrier_eV": 4.06, "hole_barrier_eV": 1.24, "hse06_band_gap_eV": 5.3, "interface_energy_J_per_m2": 2.24, "interface_energy_with_no_reservoir_J_per_m2": 2.24, "values_are": "means over the cells", "cells_without_a_result": 0, "barrier_standard_error_eV": 0.29, "barrier_standard_error_is": "from the difference between a cell's two interfaces", "chemical_potentials_against_the_elements_eV": {"C": 0.0, "Ti": -0.27, "Au": -0.8}, "cells": [{"contact_face": "(100)", "contact_strains_percent": [-0.9, -0.9], "area_angstrom2": 25.4, "formula": "C84H8Au6Ti18", "electron_barrier_eV": 4.06, "hole_barrier_eV": 1.24, "interface_energy_J_per_m2": 2.24, "rough_electron_barriers_at_the_semiconductors_upper_and_lower_faces_from_the_field_in_its_middle_eV": [4.35, 3.77], "k_mesh": [6, 6, 1], "largest_force_eV_per_angstrom": 0.255, "relaxation_settled": true, "thickest_mixed_layer_angstrom": 0.0, "contact_atoms": 24, "contact_atoms_over_3.6_angstrom_from_the_semiconductors": 23, "structure_from_the_learned_potential": {"lattice_angstrom": [[5.035, 0.0, 0.0], [0.0, 5.035, 0.0], [-1.287, -1.29, 38.148]], "species": ["Ti", "Ti", "Ti", "Au", "Ti", "H", "H", "H", "H", "C", "C", "C", "C", "C", "C", "C", "C", "C", "C", "C", "C", "C", "C", "C", "C", "C", "C", "C", "C", "C", "C", "C", "C", "C", "C", "C", "C", "C", "C", "C", "C", "C", "C", "C", "C", "C", "C", "C", "C", "C", "C", "C", "C", "C", "C", "C", "C", "C", "C", "C", "C", "C", "C", "C", "C", "C", "C", "C", "C", "C", "C", "C", "C", "C", "C", "C", "C", "C", "C", "C", "C", "C", "C", "C", "C", "C", "C", "C", "C", "C", "C", "C", "C", "H", "H", "H", "H", "Ti", "Ti", "Au", "Ti", "Au", "Ti", "Ti", "Ti", "Au", "Ti", "Ti", "Ti", "Ti", "Ti", "Au", "Ti", "Au", "Ti", "Ti"], "cartesian_positions_angstrom": [[0.004, 3.802, -14.208], [3.828, 1.283, -12.992], [1.22, 1.285, -12.993], [2.524, 3.803, -12.83], [0.006, 3.803, -11.735], [3.794, 1.265, -9.833], [1.257, 1.268, -9.825], [3.716, 3.781, -9.805], [1.323, 3.778, -9.814], [4.228, 3.786, -8.822], [0.817, 3.782, -8.828], [4.231, 1.267, -8.825], [0.814, 1.264, -8.819], [3.871, 5.049, -8.016], [3.871, 2.522, -8.015], [1.169, 2.524, -8.017], [1.167, 0.007, -8.014], [2.519, 2.521, -7.201], [2.522, 5.043, -7.205], [5.04, 2.524, -7.024], [0.001, 5.038, -7.026], [2.521, 3.785, -6.28], [2.518, 1.263, -6.278], [0.003, 1.262, -6.174], [5.036, 3.78, -6.174], [1.276, 3.782, -5.339], [3.762, 3.784, -5.335], [3.764, 1.263, -5.336], [1.275, 1.262, -5.335], [1.272, 2.524, -4.447], [3.763, 5.041, -4.445], [1.273, 5.038, -4.446], [3.764, 2.524, -4.448], [2.518, 2.518, -3.561], [2.518, 0.0, -3.561], [0.0, 2.518, -3.561], [0.0, 0.0, -3.561], [2.518, 3.777, -2.67], [2.518, 1.259, -2.67], [0.0, 3.777, -2.67], [0.0, 1.259, -2.67], [3.777, 1.259, -1.78], [3.777, 3.777, -1.78], [1.259, 1.259, -1.78], [1.259, 3.777, -1.78], [3.777, 2.518, -0.89], [3.777, 5.036, -0.89], [1.259, 2.518, -0.89], [1.259, 5.036, -0.89], [0.0, 0.0, 0.0], [0.0, 2.518, 0.0], [2.518, 0.0, 0.0], [2.518, 2.518, 0.0], [0.0, 1.259, 0.89], [0.0, 3.777, 0.89], [2.518, 1.259, 0.89], [2.518, 3.777, 0.89], [1.259, 3.777, 1.78], [1.259, 1.259, 1.78], [3.777, 3.777, 1.78], [3.777, 1.259, 1.78], [1.259, 0.0, 2.67], [1.259, 2.518, 2.67], [3.777, 0.0, 2.67], [3.777, 2.518, 2.67], [2.518, 2.518, 3.561], [2.518, 0.0, 3.561], [5.036, 2.518, 3.561], [5.036, 0.0, 3.561], [2.512, 3.79, 4.448], [-0.008, 3.79, 4.448], [2.511, 1.246, 4.45], [5.029, 1.245, 4.448], [3.77, 3.79, 5.338], [1.252, 3.79, 5.336], [1.252, 1.247, 5.338], [3.771, 1.245, 5.337], [1.251, 2.519, 6.178], [3.773, 2.517, 6.177], [1.257, -0.001, 6.278], [3.776, 5.036, 6.282], [2.511, 2.518, 7.023], [-0.006, 2.519, 7.029], [0.001, 0.002, 7.206], [2.514, 0.002, 7.205], [5.029, 1.353, 8.015], [2.514, 3.682, 8.014], [2.514, 1.356, 8.015], [-0.005, 3.686, 8.015], [3.773, 1.711, 8.822], [1.254, 3.322, 8.819], [3.772, 3.328, 8.823], [1.252, 1.712, 8.818], [3.772, 3.761, 9.824], [3.769, 1.281, 9.826], [1.254, 3.76, 9.835], [1.254, 1.277, 9.835], [1.23, 3.812, 12.484], [1.23, 1.218, 12.485], [3.747, 5.032, 12.518], [3.754, 2.512, 13.578], [1.236, 2.512, 14.965], [5.014, 5.029, 14.964], [2.489, 5.029, 14.966], [3.752, 2.512, 16.23], [3.752, 5.03, 17.531], [1.233, 3.766, 17.534], [1.234, 1.259, 17.534], [3.751, 2.511, 18.814], [2.499, 5.028, 20.102], [5.009, 5.029, 20.102], [1.235, 2.511, 20.114], [3.753, 2.511, 21.409], [3.755, 5.03, 22.648], [1.235, 3.773, 22.698], [1.236, 1.252, 22.699]]}, "structure_relaxed_in_r2scan": {"lattice_angstrom": [[5.035, 0.0, 0.0], [0.0, 5.035, 0.0], [-1.281, -1.285, 38.29]], "species": ["Ti", "Ti", "Ti", "Au", "Ti", "H", "H", "H", "H", "C", "C", "C", "C", "C", "C", "C", "C", "C", "C", "C", "C", "C", "C", "C", "C", "C", "C", "C", "C", "C", "C", "C", "C", "C", "C", "C", "C", "C", "C", "C", "C", "C", "C", "C", "C", "C", "C", "C", "C", "C", "C", "C", "C", "C", "C", "C", "C", "C", "C", "C", "C", "C", "C", "C", "C", "C", "C", "C", "C", "C", "C", "C", "C", "C", "C", "C", "C", "C", "C", "C", "C", "C", "C", "C", "C", "C", "C", "C", "C", "C", "C", "C", "C", "H", "H", "H", "H", "Ti", "Ti", "Au", "Ti", "Au", "Ti", "Ti", "Ti", "Au", "Ti", "Ti", "Ti", "Ti", "Ti", "Au", "Ti", "Au", "Ti", "Ti"], "cartesian_positions_angstrom": [[0.0, 3.799, -14.284], [3.819, 1.282, -13.11], [1.217, 1.282, -13.11], [2.518, 3.799, -12.957], [-0.0, 3.798, -11.829], [3.802, 1.26, -9.841], [1.234, 1.262, -9.847], [3.741, 3.775, -9.824], [1.301, 3.778, -9.83], [4.226, 3.775, -8.83], [0.816, 3.78, -8.836], [4.227, 1.259, -8.83], [0.812, 1.261, -8.836], [3.867, 5.036, -8.021], [3.865, 2.516, -8.02], [1.169, 2.518, -8.026], [1.167, 0.004, -8.026], [2.515, 2.52, -7.214], [2.516, 5.036, -7.218], [5.038, 2.52, -7.032], [0.002, 5.034, -7.031], [2.519, 3.779, -6.286], [2.518, 1.259, -6.289], [0.0, 1.259, -6.18], [5.035, 3.777, -6.178], [1.272, 3.777, -5.343], [3.764, 3.776, -5.341], [3.763, 1.258, -5.342], [1.273, 1.26, -5.342], [1.273, 2.519, -4.453], [3.763, 5.035, -4.452], [1.272, 5.035, -4.453], [3.762, 2.517, -4.453], [2.518, 2.518, -3.561], [2.518, 0.0, -3.561], [0.0, 2.518, -3.561], [0.0, 0.0, -3.561], [2.518, 3.777, -2.67], [2.518, 1.259, -2.67], [0.0, 3.777, -2.67], [0.0, 1.259, -2.67], [3.777, 1.259, -1.78], [3.777, 3.777, -1.78], [1.259, 1.259, -1.78], [1.259, 3.777, -1.78], [3.777, 2.518, -0.89], [3.777, 5.036, -0.89], [1.259, 2.518, -0.89], [1.259, 5.036, -0.89], [0.0, 0.0, 0.0], [0.0, 2.518, 0.0], [2.518, 0.0, 0.0], [2.518, 2.518, 0.0], [0.0, 1.259, 0.89], [0.0, 3.777, 0.89], [2.518, 1.259, 0.89], [2.518, 3.777, 0.89], [1.259, 3.777, 1.78], [1.259, 1.259, 1.78], [3.777, 3.777, 1.78], [3.777, 1.259, 1.78], [1.259, 0.0, 2.67], [1.259, 2.518, 2.67], [3.777, 0.0, 2.67], [3.777, 2.518, 2.67], [2.518, 2.518, 3.561], [2.518, 0.0, 3.561], [5.036, 2.518, 3.561], [5.036, 0.0, 3.561], [2.519, 3.791, 4.452], [-0.003, 3.79, 4.452], [2.517, 1.245, 4.452], [5.034, 1.245, 4.451], [3.776, 3.79, 5.346], [1.258, 3.791, 5.338], [1.257, 1.246, 5.34], [3.776, 1.244, 5.341], [1.258, 2.519, 6.174], [3.776, 2.515, 6.18], [1.259, -0.0, 6.284], [3.776, 5.037, 6.289], [2.513, 2.517, 7.028], [0.003, 2.518, 7.028], [0.002, 0.0, 7.212], [2.515, -0.001, 7.214], [5.03, 1.348, 8.02], [2.518, 3.685, 8.023], [2.523, 1.348, 8.021], [-0.001, 3.687, 8.021], [3.777, 1.704, 8.836], [1.258, 3.329, 8.831], [3.777, 3.323, 8.831], [1.258, 1.71, 8.82], [3.777, 3.744, 9.84], [3.776, 1.284, 9.846], [1.259, 3.77, 9.841], [1.26, 1.273, 9.83], [1.237, 3.821, 12.554], [1.236, 1.209, 12.555], [3.754, 5.033, 12.542], [3.755, 2.514, 13.593], [1.237, 2.515, 15.011], [5.024, 5.032, 15.088], [2.486, 5.033, 15.086], [3.754, 2.514, 16.279], [3.755, 5.032, 17.596], [1.237, 3.764, 17.595], [1.237, 1.265, 17.595], [3.755, 2.515, 18.866], [2.508, 5.032, 20.152], [5.002, 5.032, 20.152], [1.237, 2.515, 20.151], [3.755, 2.514, 21.448], [3.755, 5.032, 22.688], [1.238, 3.767, 22.689], [1.237, 1.261, 22.689]]}}], "run_times": ["structure search with the learned potential PET-MAD (116 atoms): 617 s on 16 vCPUs (Intel Xeon).", "r²SCAN relaxation in our DFT code (116 atoms): 165 s on 16 vCPUs (AMD EPYC).", "r²SCAN single point in our DFT code (116 atoms): 191 s on 16 vCPUs (AMD EPYC)."]}